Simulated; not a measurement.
{"formula": "Te", "space_group": "P6_3mc", "property": "spin–orbit splittings at the band edges", "method": {"name": "r²SCAN with spin–orbit coupling", "program": "dft", "known_error": "In our tests on 11 semiconductors with no atom heavier than tellurium, r²SCAN's split-off energies were typically 5% under the measured ones (in Carrier and Wei, arXiv:cond-mat/0403409), while its gaps are usually too narrow, and its spin splittings have had only one test against measurement (Sakano et al., arXiv:1205.3005)."}, "notes": ["The bands, and so the gap, were made self-consistent with spin–orbit coupling, with no atom moved.", "Coordinates of k are in the reciprocal axes of the conventional cell.", "The remaining notes are on the crystal's structure and ground state.", "The ground state's two gaps alone don't show whether spin–orbit coupling has inverted the bands."], "caution": "Some of these results are doubtful; see the notes after them.", "values": {"r²SCAN_gap_without_the_coupling_eV": 0.26, "r²SCAN_gap_with_the_coupling_eV": 0.17, "valence_top_at": "near k = (0.03, 0, 0)", "conduction_bottom_at": "near k = (0.01, 0, 0.1)", "valence_spin_splitting_meV": 50, "valence_spin_splitting_coefficient_α_eV_Å": 0.91, "conduction_spin_splitting_meV": 17}, "measured": ["Measured on Te (P3121): band gap 0.33 eV (0 K).", "Measured on Te (P3121): band gap 0.33 eV."], "structure": {"cell": {"a": 4.197, "c": 13.209}, "sites": [["Te", "2a", 0, 0, 0], ["Te", "2b", "1/3", "2/3", 0.1393], ["Te", "2b", "1/3", "2/3", 0.7782]], "relaxed_in": "r²SCAN+rVV10", "starting_structure": "a calculated one from the Open Quantum Materials Database"}, "ground_state": {"method": "r²SCAN+rVV10", "program": "dft", "energy_above_hull_meV_per_atom": 82, "magnetic_order": "none"}, "notes_on_the_results": {"notes": ["In so narrow a gap the coupling may have inverted the bands, which this calculation doesn't check.", "Without the coupling, the conduction edge at Γ has three levels within 412 meV. With it, the second pair of levels there lies 381 meV higher than the first, and the third 532 meV higher. The closest fit to one threefold level has a split-off energy of 251 meV. That doesn't count as a value, since levels so far apart may be unrelated, and fit by chance.", "Without the coupling, the valence edge isn't a threefold level that lies clear of the other bands, so it gets no split-off energy.", "Spins at the valence edge: the band's two branches lie 50 meV apart. The edge lies 0.048 Å⁻¹ from Γ, where time reversal makes them meet, and 41 meV higher than the band there. Near Γ they part by 2αk, with a linear coefficient α of 0.91 eV Å across [0 0 1] and next to nothing along it. The spins circle round the point at right angles to k, in Rashba's pattern. Their component along any one axis makes up at most 50% of their squared length, with each direction of k weighted by its splitting squared. Rashba's pattern makes up 100% of the spins' squared length, with the same weights.", "Spins at the conduction edge: the band's two branches lie 17 meV apart. The edge lies 0.051 Å⁻¹ from Γ, where time reversal makes them meet, and 9.7 meV lower than the band there. Near Γ they part by 2αk, with α of 0.92 eV Å across [0 0 1] and next to nothing along it. But the edge lies in a direction in which they part far less, so it has been moved by something else, and no linear coefficient describes it.", "The remaining notes are on the crystal's structure and ground state.", "The crystal lies 82 meV per atom above another structure of this formula, a measured one (COD 9008580) in space group P3_221, whose strongest bonds, judged by their lengths, form chains.", "In r²SCAN+rVV10, a gap as narrow as this crystal's is often half the real one, or less."]}, "run_times": {"this_property": ["r²SCAN single point, 2 runs (6 atoms): 10 s (72 k-points) and 14 s (243 k-points) on 4 vCPUs (Intel Xeon).", "r²SCAN single point with band energies, 3 runs (6 atoms, 192 k-points): from 18 s (bands at 13 k-points) to 30 s (bands at 78 k-points) on 4 vCPUs (Intel Xeon), summing to 67 s.", "r²SCAN+SOC single point with band energies (6 atoms, 98 k-points, with a search for the band edges over many further k-points): 41 s on 16 vCPUs (Intel Xeon).", "Together these used 17 vCPU-minutes."]}}